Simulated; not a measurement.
{"material": "amorphous SiO₂/largely crystalline HfO₂ with an oxide layer of 50% Ba and 50% Li", "family": "dipole layers between amorphous silica and largely crystalline hafnia", "design": {"dopant": "Li", "codopant": "Ba", "share": 50}, "added_cations_1e14_per_cm2": {"Ba": 3.63, "Li": 3.63}, "method": "Learned potentials made this structure. NEP89 quenched the two films, and PET-MAD relaxed them, and then, with every mass set to 25 u, melted the middle of the stack at 5000 K, held it at 3200 K for 4.5 ps, cooled it to 1400 K in 9 ps and then to 100 K, and relaxed it. r²SCAN at 500 eV (PAW, Γ point, dipole correction) then relaxed it for up to 12 steps, towards 0.12 eV/Å. Atoms tagged 0 stayed where the potentials put them, and those tagged 2 moved as one body. The undoped stacks' and crystalline oxides' values were calculated beforehand in the DFT code, with the same PAW files. A threshold shift is the vacuum step of a blank, which is the same stack with a layer of HfO₂, less this stack's.", "check_against_measurements": "This method missed its check: for six elements, differences between mean shifts were 0.32 V off, where 0.25 was allowed and predicting no change gives 0.44. That supports a large change's direction, and not its size. The other quantities are unchecked. No measured shift was compared for Ba. No measured shift was compared for Li.", "limits": "There is no silicon channel, gate metal or fixed charge, and the layer was put at the interface by hand. The potentials have no explicit long-range electrostatics. PET-MAD's energies favour large dipoles more than r²SCAN's do, so it probably exaggerates differences between layers. The slab's free faces can set its gap. The melt's height is fixed by an assumed volume for each oxide, which the added thickness mostly repeats.", "note": "This is one small glass. Its step scatters from glass to glass by 0.6 to 1.2 V, depending on the layer, so only the mean of many is a prediction. A state's shares are as the DFT code divides it among the atoms, and another division would give other shares.", "zero_of_the_shifts": "The blank only adds HfO₂ to HfO₂, which should shift nothing, yet its vacuum step lies 0.26 ± 0.05 V from that of the stack with no layer, for an unknown cause. So the zero of these shifts is unsure by about that much, and those from the blank were mostly more negative than the measured ones.", "threshold_shift_of_all_cells_V": {"mean": -1.158, "standard_error": 0.077, "cells": 126, "mean_from_the_stack_with_no_layer": -0.893}, "r2SCAN": {"vacuum_step_hafnia_less_silica_eV": -0.774, "slab_gap_eV": 3.816, "highest_filled_state_shares": {"O": 0.94, "Si": 0.05, "Hf": 0.0, "Ba": 0.0, "Li": 0.01}, "lowest_empty_state_shares": {"O": 0.6, "Si": 0.08, "Hf": 0.18, "Ba": 0.11, "Li": 0.03}, "threshold_shift_V": -0.818, "largest_force_left_eV_per_angstrom": 0.1, "dopants": {"Ba": {"effective_coordination_number": 5.25, "oxygen_bond_angstrom": 2.706, "share_of_its_oxygens_on_Si": 0.29, "share_of_its_oxygens_on_Hf": 0.81}, "Li": {"effective_coordination_number": 3.05, "oxygen_bond_angstrom": 1.974, "share_of_its_oxygens_on_Si": 0.36, "share_of_its_oxygens_on_Hf": 0.79}}, "Si_O_Si_bridges": 43, "oxygens_on_one_Si": 10, "O_O_bonds": 0}, "structure_from_the_learned_potentials": {"cell_angstrom": [10.5, 10.5, 28.0], "elements": "O O O Si O Si O Si O O O Si Si O Si O Si O O Si O O O Si Si O O O Si Si O Si O Si O Si O Si O Si O O Si O Si O O O O Si O O O O O O O O O O Si O Si O Si O O O O O Si O O O O O Hf O Hf Hf Hf Hf O O O O Hf O O Hf O O Hf O O Hf O O Hf O O O Hf O O O O Hf O Hf Hf O O O Hf O Hf O Hf O Hf O O Hf O O O O O O O O O O Hf Hf O Hf O Hf O O Hf O O O O Ba Ba Li Ba Ba Li Li Li O O O", "tags": "00010110010111000001011011011100011010101001101101001010110000110101000111112111221121212222221222112111212122122211121211122221211211212212211211111111111111", "positions_angstrom": [[5.747, 2.725, 7.365], [1.735, 3.892, 5.396], [0.318, 4.396, 7.543], [6.146, 3.214, 8.83], [6.294, 5.914, 7.225], [4.894, 2.895, 10.852], [2.387, 4.469, 9.203], [0.259, 4.372, 5.916], [9.318, 0.576, 5.135], [9.935, 2.373, 12.128], [5.131, 6.697, 5.129], [9.614, 9.817, 10.487], [0.907, 4.878, 9.009], [2.18, 1.873, 15.085], [8.843, 1.992, 5.795], [10.344, 5.91, 5.512], [7.461, 5.685, 8.327], [9.013, 8.357, 5.775], [1.593, 8.544, 7.499], [6.906, 8.123, 10.229], [6.5, 4.325, 5.174], [5.618, 8.833, 9.512], [7.145, 6.596, 9.64], [5.953, 2.95, 5.776], [1.393, 8.066, 9.037], [6.559, 7.899, 11.782], [3.918, 0.04, 8.362], [10.35, 4.296, 10.162], [10.224, 3.98, 11.771], [4.208, 8.942, 8.715], [9.634, 3.344, 5.305], [9.035, 6.769, 5.977], [1.346, 0.962, 8.167], [2.528, 0.762, 13.99], [5.727, 2.78, 12.246], [6.416, 5.857, 5.596], [0.447, 8.947, 10.057], [2.049, 9.017, 6.016], [5.738, 1.932, 9.795], [10.226, 0.905, 8.198], [9.692, 0.744, 9.711], [4.352, 7.884, 7.468], [3.193, 3.701, 6.125], [0.843, 6.571, 9.12], [2.838, 4.311, 12.199], [0.735, 9.336, 5.159], [2.95, 8.33, 9.632], [3.414, 5.697, 11.638], [9.304, 1.963, 7.364], [5.542, 1.493, 13.287], [8.743, 6.346, 7.549], [9.842, 10.011, 7.471], [1.226, 4.225, 12.414], [4.4, 3.028, 5.211], [8.264, 9.004, 10.101], [3.531, 5.275, 6.606], [5.282, 4.219, 9.887], [3.365, 2.992, 11.302], [7.236, 1.981, 5.46], [2.794, 10.474, 6.124], [9.833, 9.723, 5.871], [7.792, 6.409, 5.021], [10.279, 0.993, 12.898], [3.48, 4.136, 13.695], [3.943, 6.858, 6.232], [1.405, 0.716, 12.812], [7.516, 4.09, 8.644], [9.108, 4.848, 12.516], [2.828, 7.73, 5.418], [3.059, 2.506, 7.247], [2.815, 0.906, 7.476], [5.988, 2.026, 14.709], [5.919, 8.422, 19.372], [9.024, 0.39, 18.659], [7.675, 1.797, 16.84], [1.817, 5.541, 18.919], [0.619, 5.589, 22.548], [7.168, 7.406, 17.366], [9.565, 0.787, 16.554], [2.307, 9.264, 16.617], [2.37, 8.253, 21.444], [7.618, 5.589, 22.548], [3.6, 0.259, 17.48], [1.043, 0.259, 17.184], [7.619, 6.842, 20.965], [6.243, 0.219, 18.371], [9.368, 8.252, 21.446], [6.066, 3.06, 19.333], [7.616, 4.118, 21.161], [5.865, 3.002, 21.45], [0.617, 9.368, 21.161], [9.366, 4.441, 22.976], [7.619, 0.337, 22.554], [7.616, 1.591, 20.973], [1.804, 6.545, 14.638], [0.618, 0.336, 22.555], [5.872, 9.69, 22.976], [2.368, 4.439, 22.978], [5.711, 1.125, 16.477], [2.089, 2.807, 19.03], [7.621, 9.37, 21.157], [4.369, 2.574, 16.916], [7.65, 1.987, 18.89], [9.332, 8.128, 19.298], [5.863, 1.634, 22.927], [4.723, 5.854, 16.063], [2.366, 6.882, 22.916], [0.473, 4.02, 18.394], [5.868, 6.884, 22.918], [4.117, 5.589, 22.546], [3.0, 5.206, 15.269], [4.114, 4.116, 21.158], [9.366, 9.688, 22.979], [9.369, 1.632, 22.927], [0.72, 7.137, 18.813], [4.649, 7.955, 14.015], [5.667, 7.62, 16.061], [2.365, 1.629, 22.929], [6.241, 8.914, 13.535], [5.865, 4.444, 22.972], [4.323, 9.474, 18.927], [5.877, 9.755, 15.559], [2.416, 8.597, 19.283], [2.366, 2.999, 21.453], [0.618, 6.841, 20.963], [4.118, 6.842, 20.963], [2.37, 9.687, 22.974], [6.402, 0.253, 12.75], [9.37, 6.882, 22.92], [0.069, 2.629, 16.93], [2.029, 4.151, 16.642], [0.618, 1.589, 20.971], [4.083, 8.295, 17.254], [0.954, 7.91, 16.987], [9.366, 3.001, 21.452], [2.446, 2.063, 17.148], [4.115, 1.59, 20.971], [5.871, 8.253, 21.444], [9.3, 3.137, 19.313], [4.12, 0.336, 22.554], [4.122, 9.369, 21.16], [7.188, 7.456, 14.549], [7.815, 9.149, 18.343], [0.618, 4.116, 21.161], [3.984, 0.937, 13.3], [2.448, 9.782, 14.709], [9.87, 1.054, 14.485], [6.698, 5.353, 12.719], [4.32, 4.896, 18.603], [8.232, 6.341, 19.065], [2.483, 7.908, 12.592], [9.517, 6.973, 15.605], [0.305, 0.396, 19.458], [0.568, 2.866, 15.078], [3.714, 5.427, 9.802], [8.755, 9.448, 16.558], [9.882, 5.74, 18.055], [9.655, 10.187, 12.081]]}, "structure_after_r2SCAN": {"cell_angstrom": [10.5, 10.5, 28.0], "elements": "O O O Si O Si O Si O O O Si Si O Si O Si O O Si O O O Si Si O O O Si Si O Si O Si O Si O Si O Si O O Si O Si O O O O Si O O O O O O O O O O Si O Si O Si O O O O O Si O O O O O Hf O Hf Hf Hf Hf O O O O Hf O O Hf O O Hf O O Hf O O Hf O O O Hf O O O O Hf O Hf Hf O O O Hf O Hf O Hf O Hf O O Hf O O O O O O O O O O Hf Hf O Hf O Hf O O Hf O O O O Ba Ba Li Ba Ba Li Li Li O O O", "tags": "00010110010111000001011011011100011010101001101101001010110000110101000111112111221121212222221222112111212122122211121211122221211211212212211211111111111111", "positions_angstrom": [[5.747, 2.725, 7.365], [1.735, 3.892, 5.396], [0.318, 4.396, 7.543], [6.175, 3.188, 8.822], [6.294, 5.914, 7.225], [4.992, 2.866, 10.848], [2.427, 4.436, 9.175], [0.259, 4.372, 5.916], [9.318, 0.576, 5.135], [10.184, 2.353, 12.084], [5.131, 6.697, 5.129], [9.681, 9.822, 10.501], [0.948, 4.87, 9.002], [2.57, 1.842, 15.007], [8.843, 1.992, 5.795], [10.344, 5.91, 5.512], [7.461, 5.685, 8.327], [9.013, 8.357, 5.775], [1.593, 8.544, 7.499], [6.939, 8.133, 10.223], [6.5, 4.325, 5.174], [5.674, 8.862, 9.471], [7.165, 6.611, 9.626], [5.953, 2.95, 5.776], [1.435, 8.057, 9.037], [6.552, 7.886, 11.757], [3.918, 0.04, 8.362], [10.426, 4.31, 10.182], [10.386, 3.976, 11.792], [4.243, 8.95, 8.707], [9.634, 3.344, 5.305], [9.035, 6.769, 5.977], [1.346, 0.962, 8.167], [2.837, 0.723, 13.903], [5.905, 2.786, 12.189], [6.416, 5.857, 5.596], [0.485, 8.949, 10.02], [2.049, 9.017, 6.016], [5.809, 1.897, 9.777], [10.226, 0.905, 8.198], [9.693, 0.739, 9.706], [4.352, 7.884, 7.468], [3.193, 3.701, 6.125], [0.903, 6.558, 9.1], [3.0, 4.294, 12.177], [0.735, 9.336, 5.159], [2.993, 8.329, 9.624], [3.602, 5.652, 11.579], [9.304, 1.963, 7.364], [5.837, 1.469, 13.202], [8.743, 6.346, 7.549], [9.842, 10.011, 7.471], [1.396, 4.252, 12.41], [4.4, 3.028, 5.211], [8.322, 8.992, 10.172], [3.531, 5.275, 6.606], [5.307, 4.183, 9.851], [3.468, 2.938, 11.304], [7.236, 1.981, 5.46], [2.794, 10.474, 6.124], [9.833, 9.723, 5.871], [7.792, 6.409, 5.021], [10.566, 0.986, 12.85], [3.72, 4.108, 13.635], [3.943, 6.858, 6.232], [1.69, 0.696, 12.737], [7.516, 4.09, 8.644], [9.283, 4.816, 12.581], [2.828, 7.73, 5.418], [3.059, 2.506, 7.247], [2.815, 0.906, 7.476], [6.303, 1.997, 14.619], [6.414, 8.39, 19.26], [9.499, 0.358, 18.58], [8.138, 1.784, 16.746], [2.327, 5.533, 18.802], [1.128, 5.549, 22.438], [7.655, 7.358, 17.266], [10.029, 0.753, 16.497], [2.768, 9.226, 16.547], [2.879, 8.213, 21.333], [8.127, 5.55, 22.438], [4.078, 0.233, 17.384], [1.514, 0.214, 17.134], [8.129, 6.802, 20.854], [6.717, 0.188, 18.29], [9.878, 8.213, 21.336], [6.565, 3.035, 19.225], [8.126, 4.078, 21.05], [6.375, 2.962, 21.34], [1.127, 9.328, 21.05], [9.876, 4.402, 22.865], [8.129, 0.297, 22.444], [8.126, 1.551, 20.862], [2.205, 6.536, 14.585], [1.128, 0.296, 22.444], [6.382, 9.65, 22.866], [2.878, 4.4, 22.868], [6.164, 1.124, 16.42], [2.588, 2.788, 18.942], [8.13, 9.331, 21.047], [4.814, 2.565, 16.85], [8.153, 1.974, 18.8], [9.824, 8.096, 19.187], [6.372, 1.594, 22.816], [5.207, 5.795, 15.884], [2.876, 6.842, 22.806], [0.972, 4.007, 18.31], [6.377, 6.845, 22.808], [4.626, 5.549, 22.436], [3.396, 5.201, 15.215], [4.624, 4.076, 21.048], [9.876, 9.648, 22.868], [9.879, 1.592, 22.816], [1.213, 7.114, 18.712], [5.004, 7.974, 14.063], [6.114, 7.572, 16.0], [2.875, 1.59, 22.819], [6.578, 8.952, 13.524], [6.375, 4.404, 22.862], [4.826, 9.458, 18.832], [6.321, 9.761, 15.499], [2.9, 8.578, 19.169], [2.875, 2.959, 21.343], [1.127, 6.801, 20.853], [4.628, 6.802, 20.853], [2.88, 9.647, 22.863], [6.729, 0.262, 12.642], [9.88, 6.843, 22.81], [0.545, 2.575, 16.877], [2.454, 4.123, 16.57], [1.127, 1.549, 20.861], [4.561, 8.258, 17.169], [1.412, 7.888, 16.888], [9.876, 2.962, 21.342], [2.901, 2.015, 17.072], [4.624, 1.55, 20.861], [6.38, 8.213, 21.334], [9.792, 3.118, 19.214], [4.63, 0.297, 22.444], [4.632, 9.329, 21.05], [7.587, 7.475, 14.437], [8.299, 9.115, 18.267], [1.128, 4.076, 21.051], [4.296, 0.855, 13.192], [2.761, 9.75, 14.629], [10.24, 1.058, 14.444], [6.847, 5.35, 12.799], [4.818, 4.836, 18.498], [8.724, 6.316, 18.931], [2.909, 7.909, 12.565], [9.936, 6.942, 15.512], [0.816, 0.345, 19.335], [0.978, 2.85, 15.033], [3.781, 5.386, 9.744], [9.226, 9.414, 16.478], [10.375, 5.712, 17.962], [9.856, 10.194, 12.082]]}, "run_times": ["melt and quench of 2 cells with the learned potential PET-MAD, 64 runs (158 atoms): 1,966 to 4,964 s each on 4 vCPUs (AMD EPYC, Intel Xeon).", "r²SCAN relaxation, 126 runs (158 atoms): 101 to 1,729 s each on 16 vCPUs (AMD EPYC, Intel Xeon).", "HSE06 single point, 4 runs (158 atoms): 410 to 620 s each on 16 vCPUs (AMD EPYC)."]}